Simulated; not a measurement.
{"formula": "ScAu4In", "space_group": "Cmmm", "property": "relaxed structure and formation energy", "method": {"name": "r²SCAN", "program": "our DFT code", "known_error": "On alloys and other crystals with few anions or none in our tests, it missed measured formation enthalpies by 0.05 eV per atom and volumes by 1.5% on average. Its competing phases and elements may have used any of our builds. Put on one zero, their energies agreed within 0.13 meV per atom in nine of ten, but about one magnetic run in fifty ended in another state."}, "notes": ["A learned potential took the relaxation's first steps, and DFT finished it. No distortion of lower symmetry was looked for, except any that an order of spins or orbitals brings, so the crystal may be unstable against one.", "The values with spin–orbit coupling rest on a further run, with no atom moved. All the others leave it out. In our tests on six compounds, our DFT code and VASP differed by 0.01 eV per atom on average in the coupling's effect on the formation energy.", "The hull is built from a list of measured and predicted phases of these elements, in the same method. Most of those were relaxed by a learned potential and then loosely by DFT, which in a few left the potential's cell as it was.", "In our tests the cohesive energies of 22 transition metals missed by 0.4 eV per atom on average, and a compound carries its elements' errors in proportion.", "The states at the Fermi level are averaged over about 0.1 eV.", "A label such as Au1 counts that element's sites, in the structure's order.", "The formation energy is relative to hcp Sc (ferromagnetic in r²SCAN, unlike the real metal; the moments lower that metal by about 40 meV per Sc atom), fcc Au and tetragonal In."], "values": {"formation_energy_eV_per_atom": -0.535, "energy_above_hull_meV_per_atom": 20, "cohesive_energy_eV_per_atom": 3.89, "band_gap_eV": 0.0, "states_at_fermi_level_per_eV_per_atom": 0.35, "unenhanced_sommerfeld_coefficient_mJ_per_K2_per_mol_of_atoms": 0.83, "density_g_per_cm3": 14.19, "volume_Å3_per_atom": 18.48, "magnetic_order": "none", "formation_energy_with_spin_orbit_eV_per_atom": -0.546, "band_gap_with_spin_orbit_eV": 0.0, "states_at_fermi_level_with_spin_orbit_per_eV_per_atom": 0.35, "dimensions_of_bonding": 3, "is_polar": false, "nearest_neighbours_Å": {"Au–In": 2.89, "Sc–Au": 2.89}, "neighbours": {"Sc": "10 Au (4 at 2.89, 4 at 2.91 and 2 at 2.97 Å)", "Au1": "2 In at 2.90 Å, 5 Au (4 at 2.91 and 1 at 2.97 Å) and 3 Sc (2 at 2.91 and 1 at 2.97 Å)", "Au2": "2 Sc at 2.89 Å, 3 In (2 at 2.89 and 1 at 2.99 Å) and 5 Au (2 at 2.91, 1 at 2.92 and 2 at 2.93 Å)", "In": "10 Au (4 at 2.89, 4 at 2.90 and 2 at 2.99 Å)"}, "shortest_distances_of_other_pairs_Å": {"Sc–In": 3.53}, "lowest_mixture_of_other_formulas": [{"formula": "ScAu4", "space_group": "I4/m", "share_of_atoms": 0.417, "formation_energy_eV_per_atom": -0.582, "structure_is_from": "the Materials Project"}, {"formula": "AuIn", "space_group": "Cmcm", "share_of_atoms": 0.333, "formation_energy_eV_per_atom": -0.28, "structure_is_from": "our own calculations"}, {"formula": "ScAu2", "space_group": "I4/mmm", "share_of_atoms": 0.25, "formation_energy_eV_per_atom": -0.874, "structure_is_from": "the Materials Project"}], "energy_above_that_mixture_meV_per_atom": 20}, "structure": {"cell": {"a": 4.999, "b": 8.9, "c": 4.986}, "sites": [["Sc", "2a", 0, 0, 0], ["Au", "4i", 0, 0.3333, 0], ["Au", "4j", 0, 0.1639, 0.5], ["In", "2c", 0.5, 0, 0.5]], "relaxed_in": "r²SCAN", "before_relaxation": {"source": "a calculated one from the Alexandria database", "space_group": "Cmmm", "cell": {"a": 5.027, "b": 9.068, "c": 4.996}, "sites": [["Sc", "2a", 0, 0, 0], ["Au", "4i", 0, 0.3329, 0], ["Au", "4j", 0, 0.1632, 0.5], ["In", "2c", 0.5, 0, 0.5]]}}, "notes_on_the_results": {"notes": ["Another structure of this formula, one from Alexandria in space group C2/m, is level with the crystal, and has nearly the same volume.", "No lower state came from starting with parallel or opposed spins."]}, "run_times": {"relaxation_and_ground_state": ["The learned potential PET-MAD, first guess at the structure, which DFT may not use (6 atoms): 10 s on 4 vCPUs (AMD EPYC).", "Our DFT code, r²SCAN single point, 9 runs: from 7 s (6 atoms, 288 k-points, light settings) to 25 s (12 atoms, 144 k-points, spin-polarised, light settings) on 4 vCPUs (AMD EPYC), summing to 1.9 min.", "Our DFT code, r²SCAN single point, 2 runs (12 atoms, spin-polarised, light settings): 12 s (144 k-points) and 13 s (150 k-points) on 16 vCPUs (AMD EPYC).", "Our DFT code, r²SCAN relaxation (6 atoms, 360 k-points, 5 steps): 16 s on 4 vCPUs (AMD EPYC).", "Our DFT code, r²SCAN single point with band energies (6 atoms, 448 k-points, bands at 342 k-points): 9 s on 16 vCPUs (AMD EPYC).", "Our DFT code, r²SCAN single point with density of states (6 atoms, 6×6×6 k-mesh, 12×12×12 k-mesh for the density of states): 16 s on 4 vCPUs (AMD EPYC).", "Our DFT code, r²SCAN+SOC single point with density of states (6 atoms, 6×6×6 k-mesh, 12×12×12 k-mesh for the density of states): 23 s on 16 vCPUs (AMD EPYC).", "Together these used 26 vCPU-minutes."]}}